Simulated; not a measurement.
{"formula": "Li2PuZr2Se6", "space_group": "C2/m", "property": "Bader charges", "method": {"name": "r²SCAN, with Bader's analysis of the density", "program": "our DFT code", "known_error": "In our tests on over 100 crystals, our DFT code's and VASP's mean charges of an element differed by 0.01 e in the median, and by about 0.3 e at most, in perchlorates, where our DFT code's match a calculation with all the electrons."}, "notes": ["A Bader charge is not an oxidation state: in a salt it's usually smaller, and in an alloy it also counts how the atoms share the space.", "Our own script averages the atoms' charges, and gives any maximum of the density on a bond between two like atoms of a non-metal or metalloid to those atoms.", "Electrons between the atoms, as in an electride, count as an atom's unless the density has a maximum there.", "The values leave out spin–orbit coupling.", "The remaining notes are on the crystal's structure and ground state.", "A partly filled 5f shell has several states in r²SCAN, and a calculation can end in one that is up to 0.1 eV per atom above the lowest, with another gap and another ranking of the magnetic orders. In our tests, r²SCAN's volumes for metals with moments on plutonium ran from 6% too small to 10% too large.", "The ground state's moments on plutonium are the spins alone, without the orbital moments that spin–orbit coupling brings. The real moments on plutonium, and their order, may be quite different, and in many such metals they vanish.", "DFT can miss strong correlation in the 5f bands of plutonium, so the real states at the Fermi level may be quite different.", "r²SCAN can give a metal moments that are too large, or that the real one lacks, and can choose the wrong order."], "structure": {"cell": {"a": 6.763, "b": 11.954, "c": 6.879, "beta": 109.64}, "sites": [["Li", "4g", 0, 0.1648, 0], ["Pu", "2c", 0, 0, 0.5], ["Zr", "4h", 0, 0.335, 0.5], ["Se", "4i", 0.2692, 0, 0.2511], ["Se", "8j", 0.2449, 0.3213, 0.2549]], "relaxed_in": "r²SCAN", "starting_structure": "a calculated one from the Alexandria database"}, "values": {"mean_charges_e": {"Li": 0.91, "Pu": 1.62, "Zr": 1.98, "Se": -1.23}, "mean_basin_volumes_Å3": {"Li": 4.0, "Pu": 21.1, "Zr": 14.0, "Se": 34.1}}, "ground_state": {"method": "r²SCAN", "program": "our DFT code", "energy_above_hull_meV_per_atom": 37, "magnetic_order": "antiferromagnetic"}, "run_times": {"this_property": ["Our DFT code, r²SCAN single point with Bader charges (22 atoms, 225 k-points, spin-polarised): 4.3 min on 16 vCPUs (Intel Xeon)."]}}